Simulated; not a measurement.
{"formula": "BaMgO2", "space_group": "P4/nmm", "property": "self-trapping of a carrier as a small polaron", "of": {"carrier": "electron"}, "method": {"name": "r²SCAN supercell at one k-point, searched from several distortions in PBEsol, with the carrier's self-interaction avoided by taking its energy from an orbital of the distorted, neutral cell and its forces from a run with a twentieth of it", "program": "VASP 6.6.1, with our DFT code for the permittivities", "known_error": "In 34 cases in oxides and halides, of which only three were free holes, it agreed with measurement on whether a carrier traps itself."}, "notes": ["A starting distortion around a single atom was calculated for Ba, and for no other element.", "The remaining notes are on the crystal's structure and ground state.", "The gap in r²SCAN is typically 20 to 30% too narrow, by our tests."], "values": {"trapping_energy_eV": 0.0}, "structure": {"origin_choice": 2, "cell": {"a": 3.935, "c": 7.799}, "sites": [["Ba", "2c", 0.25, 0.25, 0.3227], ["Mg", "2c", 0.25, 0.25, 0.921], ["O", "2a", 0.75, 0.25, 0], ["O", "2c", 0.25, 0.25, 0.6609]], "relaxed_in": "r²SCAN", "starting_structure": "a calculated one from the Alexandria database"}, "ground_state": {"method": "r²SCAN", "program": "our DFT code", "energy_above_hull_meV_per_atom": 35, "magnetic_order": "none"}, "notes_on_the_results": {"notes": ["The supercell has 64 atoms, and its images lie 11.1 Å apart. In that cell, at one mean-value k-point, away from Γ, VASP relaxed two starting distortions with PBEsol, in which none bound the electron, and then the likeliest of them with r²SCAN. In r²SCAN, at that k-point, the undistorted cell's lowest empty orbital is 94% on Ba and 6% on O, counting only what lies within spheres about the atoms, which would miss much of it if it is s-like.", "No self-trapped electron was found. From the likeliest starting structure it spread too far to count as localised in both functionals, even when the forces that it exerts on the atoms were artificially increased. So the trapping energy is given as 0. A large polaron, wider than the cell, isn't ruled out."]}, "run_times": {"this_property": ["Our DFT code, r²SCAN single point (8 atoms, 64 k-points): 3 s on 4 vCPUs (AMD EPYC).", "Our DFT code, r²SCAN DFPT Γ-point phonons, permittivity and Born charges with their ground state (8 atoms, 64 k-points, further k-points of its own for the field's response): 36 s on 4 vCPUs (AMD EPYC).", "pydefect, finite-size charge corrections: 2 s on 4 vCPUs (Intel Xeon)."]}}